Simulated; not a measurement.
{"formula": "BaCuCrS3", "space_group": "P2_1/m", "property": "refractive index and optical absorption", "method": {"name": "r²SCAN by independent particles, moved to HSE06's gap, without excitons, local fields, phonons or spin–orbit coupling", "program": "dft", "known_error": "We have no test on magnets, and in our tests on 54 other crystals with direct gaps over 1.2 eV, it missed the refractive index measured below the gap by 3% on average."}, "notes": ["HSE06 can open a false gap in a magnetic chalcogenide, pnictide or intermetallic compound of V, Cr, Fe, Co or Ni that is really a metal, or make a real gap far too wide: in one of our tests three times the measured one.", "The onsets share the error of HSE06's gap. In our tests on 44 magnetic insulators of 3d metals, HSE06 missed the measured gap, mostly an edge of absorption, by 0.7 eV on average, and was usually too wide.", "The remaining notes are on the crystal's structure and ground state.", "r²SCAN can choose the wrong magnetic order, or give one to a crystal that really has none."], "caution": "Some of these results are doubtful; see the notes after them.", "structure": {"cell": {"a": 7.805, "b": 3.808, "c": 8.749, "beta": 108.74}, "sites": [["Ba", "2e", 0.2183, 0.25, 0.2595], ["Cu", "2e", 0.0811, 0.25, 0.5933], ["Cr", "2e", 0.6715, 0.25, 0.1483], ["S", "2e", 0.1255, 0.25, 0.8657], ["S", "2e", 0.5331, 0.25, 0.8601], ["S", "2e", 0.7617, 0.25, 0.4454]], "relaxed_in": "r²SCAN", "starting_structure": "a calculated one from the Alexandria database"}, "values": {"refractive_index_at_long_wavelengths": 2.71, "electronic_permittivity": 7.34, "refractive_index_at_589_nm": 3.13, "refractive_index_at_589_nm_by_polarisation": {"at 20° from a": 2.88, "along b": 3.14, "at 39° from c": 3.35}, "birefringence_at_long_wavelengths": 0.211, "birefringence_at_589_nm": 0.472, "abbe_number": null, "onset_of_direct_absorption_at_1_per_μm_eV": 1.59, "onset_above_band_gap_eV": 0.15, "onset_of_direct_absorption_at_10_per_μm_eV": 2.52, "direct_absorption_at_589_nm_per_μm": 2.9, "efficiency_of_an_ideal_solar_cell_0.5_μm_thick_by_direct_absorption_percent": 25.0}, "ground_state": {"method": "r²SCAN", "program": "dft", "energy_above_hull_meV_per_atom": 9, "magnetic_order": "antiferromagnetic"}, "notes_on_the_results": {"notes": ["Every transition is moved up by 0.74 eV, which makes the least direct gap 1.44 eV, as in HSE06. That is also its band gap.", "The transition across r²SCAN's least direct gap is forbidden or nearly so: its Kane energy 2|p|²/m is under 0.01 eV. The first transition at that point whose mean Kane energy is 1 eV or more lies 1.78 eV higher.", "Some polarisation reaches 1 per μm at 1.54 eV, and at 1.94 eV all of them do, a spread of 0.40 eV. The first polarisation lies along b and the last at 25° from c, 90° apart.", "Up to 8 eV, the mean ε₂, smoothed by 0.1 eV, has 5 peaks, of which the lowest in energy and the most prominent are 7.0 at 3.2 eV, 6.0 at 3.8 eV, 6.6 at 4.7 eV and 7.0 at 6.3 eV.", "Light of 589 nm lies above the direct gap, so the index there is the real part of a complex one, which we haven't tested and which can change fast with the wavelength. The mean index rises by 0.2150 from 656 to 486 nm, for an Abbe number of 9.9, which doesn't count, since the crystal absorbs at or near those wavelengths.", "Sunlight (AM1.5G) offers 31.3 mA/cm² above the band gap of 1.44 eV, of which a film 500 nm thick on a mirror, with no reflection at its front, absorbs 23.9. With only the radiative loss of a perfect absorber with that gap, a film's efficiency would be 25.0%. That is as uncertain as the absorption near the edge.", "The shift exceeds the gap that it corrects, so the strength of the absorption near the edge is uncertain. Where that absorption is strong, the index is uncertain too, even at long wavelengths. In a magnet one shift for all transitions is crude, and those within an ion's own shell, which colour many such crystals, are missing.", "The remaining notes are on the crystal's structure and ground state.", "Without a U, the gap in r²SCAN of a compound with moments on an open d shell can be several times too narrow."]}, "run_times": {"this_property": ["HSE06 single point with band energies (24 atoms, 18 k-points, bands at 7 k-points, spin-polarised): 80 s on 16 vCPUs (AMD EPYC).", "r²SCAN single point with independent-particle optics (24 atoms, 80 k-points, 40-point k-mesh for the optics, 256 bands, k·p interpolation between the k-points, spin-polarised): 1.8 min on 16 vCPUs (AMD EPYC).", "r²SCAN single point with independent-particle optics (24 atoms, 80 k-points, 1 k-point for the optics, 74 empty bands, spin-polarised): 58 s on 16 vCPUs (AMD EPYC).", "Together these used 66 vCPU-minutes."]}}